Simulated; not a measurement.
{"formula": "SnBS3", "space_group": "P2_1/c", "property": "Bader charges", "method": {"name": "r²SCAN+rVV10, with Bader's analysis of the density", "program": "our DFT code", "known_error": "In our tests on over 100 crystals, our DFT code's and VASP's mean charges of an element differed by 0.01 e in the median, and by about 0.3 e at most, in perchlorates, where our DFT code's match a calculation with all the electrons."}, "notes": ["Sites are numbered by element in the order of the structure's list, and are given only where an element's atoms differ by 0.05 e or more.", "A Bader charge is not an oxidation state: in a salt it's usually smaller, and in an alloy it also counts how the atoms share the space.", "Our own script averages the atoms' charges, and gives any maximum of the density on a bond between two like atoms of a non-metal or metalloid to those atoms.", "The values leave out spin–orbit coupling.", "The remaining notes are on the crystal's structure and ground state.", "The gap in r²SCAN+rVV10 is typically 20 to 30% too narrow, by our tests."], "structure": {"cell": {"a": 7.852, "b": 6.329, "c": 10.783, "beta": 128.55}, "sites": [["Sn", "4e", 0.1361, 0.2428, 0.2015], ["B", "4e", 0.41, 0.6543, 0.4139], ["S", "4e", 0.1252, 0.6773, 0.219], ["S", "4e", 0.4109, 0.0982, 0.5186], ["S", "4e", 0.4252, 0.5637, 0.5926]], "relaxed_in": "r²SCAN+rVV10", "starting_structure": "a calculated one from the Alexandria database"}, "values": {"mean_charges_e": {"Sn": 1.1, "B": 1.65, "S": -0.92}, "charges_of_unlike_sites_e": {"S1": -1.08, "S2": -0.58, "S3": -1.09}, "mean_basin_volumes_Å3": {"Sn": 25.7, "B": 3.5, "S": 25.2}}, "ground_state": {"method": "r²SCAN+rVV10", "program": "our DFT code", "energy_above_hull_meV_per_atom": 114, "magnetic_order": "none"}, "run_times": {"this_property": ["Our DFT code, r²SCAN+rVV10 single point with Bader charges (20 atoms, 90 k-points): 17 s on 16 vCPUs (AMD EPYC)."]}}